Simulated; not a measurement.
{"series": "Layers of Si*, on the faces of conductors", "what_changes": "the face", "about": "These values are gathered from the members' own records, and the series may have further members that aren't given here. A pair of members is compared in the methods that have both. The methods disagree on it if two put it in opposite orders, each by more than any stated margin, and it's otherwise too close to tell if one is within that margin. Signs are counted likewise. A percentage is null where the mean size is within the margin. Agreement between methods doesn't show that they're right.", "quantities": [{"quantity": "the rise in the mean energy of a copy from a lone one to 5 a nm², with the layer's energy taken as linear between the calculated counts, in eV", "methods_and_checks": ["Plane-wave PAW DFT. rev-vdW-DF2 made the structures and vibrations, from starts that learned potentials proposed, and r²SCAN+rVV10, optB88-vdW and RPBE are single points on those structures. optB88-vdW is close kin to rev-vdW-DF2, so their agreement shows little. RPBE has no dispersion, so it binds large fragments too weakly, to the slab and to each other. A star marks what is adsorbed. Energies are electronic, with no zero-point energy unless they say so. PET-MAD ran with D3 dispersion. Each layer is the lowest that was found with every copy whole and touching the slab, and with no atom of the slab over about 1.8 Å from its site. It has to repeat with the cell, so an order that doesn't fit is missed. Copies may not come within bonding distance, of about 1.25 single bonds, except by metal, Si or B atoms, or as bare P. Nothing here tests a layer against breaking up, or against a compound of the film. Against the 7 densest layers seen in vacuum on Ru and Rh, the mean absolute error was 0.10 of a layer (17% of the mean size) in rev-vdW-DF2, 0.14 (23%) in r²SCAN+rVV10, 0.10 (17%) in optB88-vdW and 0.08 (14%) in RPBE. Ours end where one more molecule binds by under 30 kT, partly at assumed temperatures, and Cl's and Br's were 56% and 31% too dense in rev-vdW-DF2, though slow sticking may limit the measured ones. Against 2 measured falls of binding with coverage on Ru, the mean absolute error was 0.18 eV (41% of the mean size) in rev-vdW-DF2, 0.15 (34%) in r²SCAN+rVV10, 0.18 (40%) in optB88-vdW and 0.07 (16%) in RPBE. So rev-vdW-DF2 met our pass mark (20% in the layers, and 0.2 eV and 50% in the falls). No measured case was of a large ligand, or on Mo or a compound."], "members": [{"member": "C49-TiSi₂(021)", "rev-vdW-DF2": -0.14, "r²SCAN+rVV10": -0.11, "optB88-vdW": -0.11, "RPBE": -0.13}, {"member": "C54-TiSi₂(111)", "note": "It includes a rebuilding of the face, and so isn't only the copies' effect on each other.", "rev-vdW-DF2": -0.23, "r²SCAN+rVV10": -0.2, "optB88-vdW": -0.2, "RPBE": -0.18}, {"member": "C54-TiSi₂(131)", "note": "Its own record lists doubts.", "rev-vdW-DF2": 0.34, "r²SCAN+rVV10": 0.39, "optB88-vdW": 0.35, "RPBE": 0.38}, {"member": "Co(0001)", "note": "Its own record lists doubts.", "rev-vdW-DF2": -0.19, "r²SCAN+rVV10": -0.42, "optB88-vdW": -0.16, "RPBE": -0.31}, {"member": "CoSi(100)", "rev-vdW-DF2": -0.09, "r²SCAN+rVV10": -0.08, "optB88-vdW": -0.09, "RPBE": -0.09}, {"member": "CoSi₂(110)", "rev-vdW-DF2": -0.08, "r²SCAN+rVV10": -0.06, "optB88-vdW": -0.04, "RPBE": -0.04}, {"member": "CoSi₂(111)", "rev-vdW-DF2": 0.15, "r²SCAN+rVV10": 0.21, "optB88-vdW": 0.11, "RPBE": 0.24}, {"member": "CsCl-type RuSi(110)", "rev-vdW-DF2": -0.23, "r²SCAN+rVV10": -0.33, "optB88-vdW": -0.21, "RPBE": -0.29}, {"member": "Cu(111)", "rev-vdW-DF2": -0.5, "r²SCAN+rVV10": -0.55, "optB88-vdW": -0.46, "RPBE": -0.59}, {"member": "HfSi(210)", "rev-vdW-DF2": -0.09, "r²SCAN+rVV10": -0.08, "optB88-vdW": -0.1, "RPBE": -0.1}, {"member": "Ir(100)", "rev-vdW-DF2": 0.08, "r²SCAN+rVV10": 0.09, "optB88-vdW": 0.08, "RPBE": 0.1}, {"member": "Ir(111)", "note": "Its own record lists doubts.", "rev-vdW-DF2": 0.11, "r²SCAN+rVV10": 0.14, "optB88-vdW": 0.1, "RPBE": 0.11}, {"member": "Ir(211)", "note": "Its own record lists doubts.", "rev-vdW-DF2": 0.4, "r²SCAN+rVV10": 0.46, "optB88-vdW": 0.39, "RPBE": 0.38}, {"member": "IrSi(011)", "rev-vdW-DF2": 0.17, "r²SCAN+rVV10": 0.18, "optB88-vdW": 0.15, "RPBE": 0.22}, {"member": "MnP-type RhSi(011)", "rev-vdW-DF2": 0.22, "r²SCAN+rVV10": 0.22, "optB88-vdW": 0.23, "RPBE": 0.28}, {"member": "Mo(110)", "rev-vdW-DF2": -0.01, "r²SCAN+rVV10": -0.01, "optB88-vdW": 0.02, "RPBE": 0.0}, {"member": "Mo(111)", "rev-vdW-DF2": -0.15, "r²SCAN+rVV10": -0.08, "optB88-vdW": -0.14, "RPBE": -0.08}, {"member": "Mo(321)", "rev-vdW-DF2": 0.06, "r²SCAN+rVV10": 0.04, "optB88-vdW": 0.1, "RPBE": 0.04}, {"member": "Mo₃Si(110)", "note": "Its own record lists doubts.", "rev-vdW-DF2": 0.02, "r²SCAN+rVV10": 0.01, "optB88-vdW": 0.05, "RPBE": 0.0}, {"member": "Mo₅Si₃(110)", "rev-vdW-DF2": -0.34, "r²SCAN+rVV10": -0.35, "optB88-vdW": -0.39, "RPBE": -0.31}, {"member": "NbSi₂(10-12)", "note": "It includes a rebuilding of the face, and so isn't only the copies' effect on each other.", "rev-vdW-DF2": -0.07, "r²SCAN+rVV10": -0.11, "optB88-vdW": -0.02, "RPBE": -0.03}, {"member": "Ni(111)", "rev-vdW-DF2": -0.08, "r²SCAN+rVV10": -0.16, "optB88-vdW": -0.04, "RPBE": -0.14}, {"member": "NiSi(010)", "note": "Its own record lists doubts.", "rev-vdW-DF2": 0.0, "r²SCAN+rVV10": 0.04, "optB88-vdW": -0.02, "RPBE": 0.05}, {"member": "NiSi(111)", "rev-vdW-DF2": 0.41, "r²SCAN+rVV10": 0.55, "optB88-vdW": 0.38, "RPBE": 0.43}, {"member": "NiSi₂(111)", "rev-vdW-DF2": 0.1, "r²SCAN+rVV10": 0.03, "optB88-vdW": 0.14, "RPBE": 0.15}, {"member": "Pt(111)", "note": "Its own record lists doubts.", "rev-vdW-DF2": 0.19, "r²SCAN+rVV10": 0.23, "optB88-vdW": 0.18, "RPBE": 0.19}, {"member": "PtSi(011)", "note": "Its own record lists doubts.", "rev-vdW-DF2": -0.16, "r²SCAN+rVV10": -0.09, "optB88-vdW": -0.17, "RPBE": -0.08}, {"member": "Rh(100)", "rev-vdW-DF2": 0.08, "r²SCAN+rVV10": 0.1, "optB88-vdW": 0.08, "RPBE": 0.11}, {"member": "Rh(111)", "rev-vdW-DF2": 0.05, "r²SCAN+rVV10": 0.08, "optB88-vdW": 0.05, "RPBE": 0.05}, {"member": "Rh(211)", "note": "Its own record lists doubts.", "rev-vdW-DF2": 0.26, "r²SCAN+rVV10": 0.28, "optB88-vdW": 0.28, "RPBE": 0.23}, {"member": "Ru(0001)", "note": "Its own record lists doubts.", "rev-vdW-DF2": 0.03, "r²SCAN+rVV10": 0.05, "optB88-vdW": 0.07, "RPBE": -0.04}, {"member": "Ru(10-11)", "rev-vdW-DF2": 0.23, "r²SCAN+rVV10": 0.27, "optB88-vdW": 0.24, "RPBE": 0.23}, {"member": "Ru(10-15)", "note": "Its own record lists doubts.", "rev-vdW-DF2": 0.27, "r²SCAN+rVV10": 0.32, "optB88-vdW": 0.29, "RPBE": 0.25}, {"member": "TaSi₂(10-12)", "note": "Its own record lists doubts.", "rev-vdW-DF2": -0.06, "r²SCAN+rVV10": -0.05, "optB88-vdW": 0.02, "RPBE": -0.02}, {"member": "TiSi(210)", "rev-vdW-DF2": -0.21, "r²SCAN+rVV10": -0.21, "optB88-vdW": -0.21, "RPBE": -0.2}, {"member": "Ti₅Si₃(0001)", "note": "Its own record lists doubts.", "rev-vdW-DF2": 0.08, "r²SCAN+rVV10": 0.07, "optB88-vdW": 0.1, "RPBE": 0.01}, {"member": "W(110)", "rev-vdW-DF2": -0.01, "r²SCAN+rVV10": 0.03, "optB88-vdW": 0.01, "RPBE": 0.01}, {"member": "ZrSi₂(021)", "rev-vdW-DF2": 0.05, "r²SCAN+rVV10": 0.09, "optB88-vdW": 0.06, "RPBE": 0.07}, {"member": "hexagonal MoSi₂(10-11)", "rev-vdW-DF2": 0.23, "r²SCAN+rVV10": 0.28, "optB88-vdW": 0.24, "RPBE": 0.24}, {"member": "tetragonal MoSi₂(110)", "rev-vdW-DF2": 0.1, "r²SCAN+rVV10": 0.11, "optB88-vdW": 0.14, "RPBE": 0.09}, {"member": "tetragonal MoSi₂(112)", "note": "It includes a rebuilding of the face, and so isn't only the copies' effect on each other.", "rev-vdW-DF2": -0.01, "r²SCAN+rVV10": -0.03, "optB88-vdW": -0.04, "RPBE": 0.0}, {"member": "tetragonal WSi₂(112)", "note": "It includes a rebuilding of the face, and so isn't only the copies' effect on each other.", "rev-vdW-DF2": -0.03, "r²SCAN+rVV10": -0.07, "optB88-vdW": -0.06, "RPBE": -0.01}, {"member": "δ-Ni₂Si(100)", "note": "Its own record lists doubts.", "rev-vdW-DF2": -0.03, "r²SCAN+rVV10": -0.16, "optB88-vdW": 0.02, "RPBE": 0.08}, {"member": "η₂-CuAl(001)", "rev-vdW-DF2": 0.27, "r²SCAN+rVV10": 0.21, "optB88-vdW": 0.31, "RPBE": 0.28}, {"member": "θ-CuAl₂(001)", "note": "Its own record lists doubts.", "rev-vdW-DF2": 0.23, "r²SCAN+rVV10": 0.24, "optB88-vdW": 0.25, "RPBE": 0.29}, {"member": "θ-CuAl₂(101)", "note": "It includes a rebuilding of the face, and so isn't only the copies' effect on each other.", "rev-vdW-DF2": -0.23, "r²SCAN+rVV10": -0.25, "optB88-vdW": -0.24, "RPBE": -0.22}], "agreement": {"margin": 0.03, "all methods but RPBE": {"on_each_member's_sign": {"agree": 35, "disagree": 0, "too_close_to_tell": 11}, "on_each_pair's_order": {"agree": 843, "disagree": 34, "too_close_to_tell": 158}}, "all methods": {"on_each_member's_sign": {"agree": 34, "disagree": 2, "too_close_to_tell": 10}, "on_each_pair's_order": {"agree": 804, "disagree": 60, "too_close_to_tell": 171}}, "r²SCAN+rVV10 against rev-vdW-DF2": {"on_each_member's_sign": {"agree": 37, "disagree": 0, "too_close_to_tell": 9}, "on_each_pair's_order": {"agree": 877, "disagree": 18, "too_close_to_tell": 140}, "mean_difference": 0.00283, "mean_absolute_difference_as_percent_of_the_mean_size": 27.0, "mean_absolute_difference_in_changes_between_members_as_percent_of_their_mean_size": 27.6}, "optB88-vdW against rev-vdW-DF2": {"on_each_member's_sign": {"agree": 36, "disagree": 0, "too_close_to_tell": 10}, "on_each_pair's_order": {"agree": 897, "disagree": 3, "too_close_to_tell": 135}, "mean_difference": 0.012, "mean_absolute_difference_as_percent_of_the_mean_size": 15.7, "mean_absolute_difference_in_changes_between_members_as_percent_of_their_mean_size": 14.0}, "RPBE against rev-vdW-DF2": {"on_each_member's_sign": {"agree": 35, "disagree": 0, "too_close_to_tell": 11}, "on_each_pair's_order": {"agree": 869, "disagree": 15, "too_close_to_tell": 151}, "mean_difference": 0.01, "mean_absolute_difference_as_percent_of_the_mean_size": 23.5, "mean_absolute_difference_in_changes_between_members_as_percent_of_their_mean_size": 23.3}}}]}